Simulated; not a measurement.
{"formula": "LaYb3S6", "space_group": "P2_1/m", "property": "surface energy and work function", "of": {"face": "(1 0 -2)", "termination": "La, with S at 0.36 Å beneath it as cut"}, "method": {"name": "r²SCAN+rVV10 on a slab", "program": "dft", "known_error": "In our r²SCAN tests on four faces of Fe and Ni, work functions were 0.25 to 1.0 eV too low, and Fe's mean surface energy matched measurement; other magnets' are untested."}, "notes": ["The slab was started in the crystal's magnetic order, and no other was tried at the face.", "Its f electrons can settle in other orbitals than the crystal's, which isn't checked directly. In our tests that moved a metal's surface energy by about 0.1 J/m², and made an oxide's far too high.", "The surface stress is rough: in our test on one face of a metal, it went from 0.8 to 1.9 N/m with the mesh and the thickness.", "The moments are sizes, for each element's outermost atoms, however deep those lie. Each is within a sphere whose radius is about 0.4 of its atom's shortest bond, so a change in that bond at the face changes the value by that alone.", "The cut breaks 7.0 La–S (2.97 to 3.03 Å) and 4.6 Yb–S (2.64 to 2.87 Å) bonds per nm², for the two new faces together.", "The slab is bare and stoichiometric. A learned potential (PET-OMat) chose its cut and starting positions, from which r²SCAN+rVV10 relaxed it. A reconstruction may have been missed, and no other thickness was tried.", "The values leave out spin–orbit coupling.", "The remaining notes are on the crystal's structure and ground state.", "r²SCAN binds trivalent Yb too weakly, by about 0.6 eV for each Yb atom beyond its usual error, and divalent YbCl₂ by 0.4, in our tests against measurement. It also puts Yb's filled 4f levels too high, which narrows the gap of a compound of divalent Yb or closes it.", "r²SCAN+rVV10 can give a metal moments that are too large, or that the real one lacks, and can choose the wrong order."], "caution": "The crystal's structure or ground state is in some doubt; see the notes after the results.", "values": {"surface_energy_J_per_m2": 0.8, "work_function_eV": 5.32, "tensile_surface_stress_averaged_over_directions_N_per_m": 0.2, "outer_atoms_move_out_from_slab_middle_A": {"La": -0.36}, "moment_within_spheres_of_topmost_atoms_μB": {"Yb": 0.61}, "their_moment_within_spheres_in_the_crystal_μB": {"Yb": 0.73}}, "structure": {"cell": {"a": 11.234, "b": 3.984, "c": 10.858, "beta": 108.52}, "sites": [["La", "2e", 0.1991, 0.25, 0.0549], ["Yb", "2e", 0.0005, 0.25, 0.6836], ["Yb", "2e", 0.3345, 0.25, 0.4503], ["Yb", "2e", 0.5866, 0.25, 0.1615], ["S", "2e", 0.1075, 0.25, 0.4759], ["S", "2e", 0.2531, 0.25, 0.8009], ["S", "2e", 0.5515, 0.25, 0.3909], ["S", "2e", 0.5928, 0.25, 0.9173], ["S", "2e", 0.768, 0.25, 0.7266], ["S", "2e", 0.9609, 0.25, 0.1194]], "relaxed_in": "r²SCAN+rVV10", "starting_structure": "a calculated one from the Materials Project", "slab": {"atoms": 80, "thickness_A": 10.7, "surface_cell": {"a": 7.97, "b": 21.63, "gamma": 90.0}}}, "ground_state": {"method": "r²SCAN+rVV10", "program": "dft", "energy_above_hull_meV_per_atom": 56, "magnetic_order": "antiferromagnetic"}, "notes_on_the_results": {"notes": ["The remaining notes are on the crystal's structure and ground state.", "The crystal's relaxation moved far from the starting structure.", "With an open 4f shell on Yb, the crystal may really have a gap: in our tests r²SCAN left none in NaYbS₂, to which HSE06 gave 2.2 eV."]}, "run_times": {"this_property": ["The learned potential PET-OMat, first guess at the structure, which DFT may not use (40 atoms): 11 s on 4 vCPUs (Intel Xeon).", "The learned potential PET-OMat, screening and relaxations of candidate slabs, 3 runs (at most 96 atoms): from 85 s (1 face) to 4.1 min (7 faces) on 16 vCPUs (AMD EPYC), summing to 7.8 min.", "r²SCAN+rVV10 relaxation in a fixed cell, 3 runs (spin-polarised, cell with vacuum): from 1.7 min (40 atoms, 20 k-points, 5 steps) to 7.1 min (80 atoms, 10 k-points, 7 steps) on 16 vCPUs, summing to 12 min.", "r²SCAN+rVV10 single point, 6 runs (spin-polarised): from 2.1 min (40 atoms, 35 k-points, cell with vacuum) to 8.4 min (80 atoms, 21 k-points, cell with vacuum) on 16 vCPUs, summing to 27 min.", "r²SCAN+rVV10 single point with band energies (40 atoms, 35 k-points, bands at 17 k-points, spin-polarised, cell with vacuum): 3.9 min on 16 vCPUs (AMD EPYC).", "Together these used 14 vCPU-hours.", "These runs were for 3 cuts of its faces together."]}}